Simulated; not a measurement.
{"formula": "Cu3(TeO3)2F2", "space_group": "C2/m", "property": "band gap and magnetic moments under pressure", "method": {"name": "r²SCAN+rVV10, from cells of slightly less and more volume with the shape and atoms relaxed, at 0 K", "program": "dft", "known_error": "In our tests of r²SCAN on nine mostly stiff crystals without moments, the gap's dE/d ln V was on average 1.0 eV from the measured one and its dE/dP 7 meV per GPa, though a soft crystal's error per GPa can be many times that, and those tests say nothing of a magnet's slopes."}, "notes": ["Its molecules, chains or layers are only weakly bound to one another, so the modulus, and any slope per GPa, is rough.", "The slopes leave out spin–orbit coupling, which can change them.", "The remaining notes are on the crystal's structure and ground state.", "r²SCAN binds monovalent Cu in oxides too weakly against divalent Cu and the metal, by about 0.1 eV for each Cu atom in our test against measurement. So it makes Cu₂O unstable against CuO and Cu, though the real one is stable.", "Without a U, the gap in r²SCAN+rVV10 of a compound with moments on an open d shell can be several times too narrow.", "r²SCAN+rVV10 can choose the wrong magnetic order, or give one to a crystal that really has none."], "caution": "Some of these results are doubtful; see the notes after them.", "structure": {"cell": {"a": 9.394, "b": 6.219, "c": 6.619, "beta": 105.11}, "sites": [["Cu", "2a", 0, 0, 0], ["Cu", "4i", 0.3989, 0, 0.1588], ["Te", "4i", 0.1764, 0, 0.6824], ["O", "4i", 0.3661, 0, 0.8503], ["O", "8j", 0.0889, 0.1957, 0.8403], ["F", "4i", 0.3215, 0, 0.3977]], "relaxed_in": "r²SCAN+rVV10", "starting_structure": "a calculated one from the Open Quantum Materials Database"}, "values": {"gap_slope_with_pressure_meV_per_GPa": -27.3, "gap_slope_with_log_volume_eV": 1.04, "least_direct_gap_slope_with_log_volume_eV": 0.68, "log_moment_slope_with_log_volume": 0.12, "hydrostatic_bulk_modulus_GPa": 38.0}, "ground_state": {"method": "r²SCAN+rVV10", "program": "dft", "energy_above_hull_meV_per_atom": 88, "band_gap_eV": 1.23, "band_gap_with_spin_orbit_eV": 1.21, "magnetic_order": "antiferromagnetic"}, "notes_on_the_results": {"notes": ["With 2% less and more volume (steps of 0.02 in ln V), and the shape and atoms relaxed, in the same magnetic order, the pressure changes by +0.85 and −0.67 GPa, which is a bulk modulus of 38.0 GPa. Each 1% of volume changes a by 0.26%, b by 0.12% and c by 0.43%, and the angles too.", "The r²SCAN+rVV10 gap changes by −20 meV when squeezed and by +21 meV when stretched, so dE/d ln V is 1.04 eV and dE/dP is −27.3 meV per GPa.", "The least direct gap changes by −14 meV when squeezed and by +13 meV when stretched, so its dE/d ln V is 0.68 eV and its dE/dP is −17.8 meV per GPa.", "The integral of the spin density's size, which is 0.21 μB per atom, changes by −0.25% when squeezed and by +0.22% when stretched, so d ln m/d ln V is 0.12.", "A small strain leads to a lower energy, so the structure may be unstable, and these results are for it with its symmetry kept.", "A slope of under 1 eV in the volume is within the method's error, so even its sign is unsure."]}, "run_times": {"this_property": ["r²SCAN+rVV10 relaxation in a fixed cell, 9 runs (26 atoms, 96 k-points, spin-polarised): from 18 s (3 steps) to 1.9 min (6 steps) on 16 vCPUs, summing to 10 min.", "r²SCAN+rVV10 single point with band energies, 3 runs (26 atoms, 96 k-points, spin-polarised): from 41 s (bands at 37 k-points) to 52 s (bands at 50 k-points) on 16 vCPUs (Intel Xeon), summing to 2.3 min.", "Together these used 3.4 vCPU-hours."]}}